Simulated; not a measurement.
{"formula": "Sc3Hf3MnTe2", "space_group": "P-62m", "property": "relaxed structure and formation energy", "method": {"name": "r²SCAN", "program": "dft", "known_error": "On magnetic metals in our tests, it missed measured formation enthalpies by 0.08 eV per atom and volumes by 2% on average. Its competing phases and elements may have used any of our builds. Put on one zero, their energies agreed within 0.13 meV per atom in nine of ten, but about one magnetic run in fifty ended in another state."}, "notes": ["A learned potential took the relaxation's first steps, and DFT finished it. No distortion of lower symmetry was looked for, except any that an order of spins or orbitals brings, so the crystal may be unstable against one.", "The values with spin–orbit coupling rest on a further run, with no atom moved and the spins started along c. All the others leave it out.", "The hull is built from a list of measured and predicted phases of these elements, in the same method. Most of those were relaxed by a learned potential and then loosely by DFT, which in a few left the potential's cell as it was.", "In our tests the cohesive energies of 22 transition metals missed by 0.4 eV per atom on average, and a compound carries its elements' errors in proportion.", "The states at the Fermi level are averaged over about 0.1 eV.", "Our list of phases has no other structure of this formula, so none was compared.", "r²SCAN can give a metal moments that are too large, or that the real one lacks, and can choose the wrong order."], "structure": {"cell": {"a": 7.654, "c": 3.875}, "sites": [["Sc", "3f", 0.3947, 0, 0], ["Hf", "3g", 0.7681, 0, 0.5], ["Mn", "1a", 0, 0, 0], ["Te", "2d", "1/3", "2/3", 0.5]], "relaxed_in": "r²SCAN", "before_relaxation": {"source": "a calculated one from the Open Quantum Materials Database", "space_group": "P-62m", "cell": {"a": 7.761, "c": 3.686}, "sites": [["Sc", "3f", 0.3927, 0, 0], ["Hf", "3g", 0.7652, 0, 0.5], ["Mn", "1a", 0, 0, 0], ["Te", "2d", "1/3", "2/3", 0.5]]}}, "values": {"formation_energy_eV_per_atom": -0.581, "energy_above_hull_meV_per_atom": 57, "cohesive_energy_eV_per_atom": 4.91, "band_gap_eV": 0.0, "states_at_fermi_level_per_eV_per_atom": 0.65, "unenhanced_sommerfeld_coefficient_mJ_per_K2_per_mol_of_atoms": 1.54, "density_g_per_cm3": 8.28, "volume_Å3_per_atom": 21.85, "magnetic_order": "ferromagnetic", "kind_of_order_is_decided_in_this_method": true, "net_moment_μB_per_formula_unit": 3.14, "formation_energy_with_spin_orbit_eV_per_atom": -0.577, "band_gap_with_spin_orbit_eV": 0.0, "states_at_fermi_level_with_spin_orbit_per_eV_per_atom": 0.66, "dimensions_of_bonding": 3, "is_polar": false, "nearest_neighbours_Å": {"Hf–Mn": 2.63, "Hf–Te": 3.02, "Sc–Mn": 3.02}, "neighbours": {"Sc": "1 Mn at 3.02 Å, 4 Te at 3.05 Å and 6 Hf (4 at 3.27 and 2 at 3.45 Å)", "Hf": "2 Mn at 2.63 Å (95° apart), 2 Te at 3.02 Å, 2 Hf at 3.07 Å and 6 Sc (4 at 3.27 and 2 at 3.45 Å)", "Mn": "6 Hf at 2.63 Å and 3 Sc at 3.02 Å", "Te": "3 Hf at 3.02 Å and 6 Sc at 3.05 Å"}, "shortest_distances_of_other_pairs_Å": {"Sc–Sc": 3.88, "Mn–Mn": 3.88}, "lowest_mixture_of_other_formulas": [{"formula": "Sc2Te", "space_group": "Pnma", "share_of_atoms": 0.333, "formation_energy_eV_per_atom": -0.924, "structure_is_from": "the Materials Project"}, {"formula": "Hf", "share_of_atoms": 0.278}, {"formula": "ScTe", "space_group": "P6_3/mmc", "share_of_atoms": 0.222, "formation_energy_eV_per_atom": -1.342, "structure_is_from": "the Materials Project"}, {"formula": "HfMn2", "space_group": "P6_3/mmc", "share_of_atoms": 0.167, "formation_energy_eV_per_atom": -0.192, "structure_is_from": "the Materials Project"}], "energy_above_that_mixture_meV_per_atom": 57}, "notes_on_the_results": {"notes": ["Through its 4 Te, Sc shares edges with 6 Sc, and corners with 8 Sc (Sc–Te–Sc 135°). That count leaves out Hf and Mn.", "The formation energy is relative to hcp Sc (ferromagnetic in r²SCAN, unlike the real metal; the moments lower that metal by about 40 meV per Sc atom), hcp Hf, antiferromagnetic δ-Mn (lower in r²SCAN than its usual form) and trigonal Te."]}, "run_times": {"relaxation_and_ground_state": ["The learned potential PET-OMat, first guess at the structure, which DFT may not use (9 atoms): 10 s on 4 vCPUs (AMD EPYC).", "r²SCAN single point, 8 runs (9 atoms): from 22 s (225 k-points, light settings) to 1.8 min (637 k-points, spin-polarised) on 4 vCPUs (Intel Xeon), summing to 6.0 min.", "r²SCAN single point, 6 runs (spin-polarised): from 25 s (18 atoms, 5×5×5 k-mesh, light settings) to 4.2 min (36 atoms, 112 k-points) on 16 vCPUs, summing to 9.0 min.", "r²SCAN relaxation, 3 runs (spin-polarised): from 52 s (9 atoms, 250 k-points, 9 steps) to 6.0 min (36 atoms, 112 k-points, 4 steps) on 16 vCPUs (Intel Xeon), summing to 8.8 min.", "r²SCAN single point with band energies (9 atoms, 637 k-points, bands at 128 k-points, spin-polarised): 38 s on 16 vCPUs (Intel Xeon).", "r²SCAN single point with density of states (9 atoms, 128 k-points, 1,024-point k-mesh for the density of states, spin-polarised): 30 s on 16 vCPUs (AMD EPYC).", "r²SCAN+SOC single point with density of states (9 atoms, 128 k-points, 1,024-point k-mesh for the density of states): 74 s on 16 vCPUs (Intel Xeon).", "Together these used 5.8 vCPU-hours."]}}